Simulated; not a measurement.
{"formula": "Ti6MoPd", "space_group": "I4/mmm", "property": "magnetic ordering temperature, exchange couplings and magnons", "method": {"name": "r²SCAN linear response, with a classical Monte Carlo", "program": "The DFT code and UppASD 6.0.2"}, "notes": ["The spins are turned slightly, with all the electrons free to relax, and the energy is mapped on E = −Σ J e·e over pairs of unit vectors, so a positive J favours parallel spins.", "The Curie–Weiss temperature is much rougher than an ordering temperature, and can have the wrong sign where couplings compete.", "A coupling's neighbours are the number of such pairs that an atom of its first site has, on average.", "An element's sites are numbered as they come in the structure.", "The remaining notes are on the crystal's structure and ground state.", "r²SCAN can give a metal moments that are too large, or that the real one lacks, and can choose the wrong order."], "caution": "Some of these results are doubtful; see the notes after them.", "structure": {"cell": {"a": 4.459, "c": 13.217}, "sites": [["Ti", "4e", 0, 0, 0.2451], ["Ti", "8g", 0, 0.5, 0.117], ["Mo", "2a", 0, 0, 0], ["Pd", "2b", 0, 0, 0.5]], "relaxed_in": "r²SCAN", "starting_structure": "a calculated one from the Alexandria database"}, "values": {"neel_temperature_K": 371, "mean_field_temperature_K": 524, "curie_weiss_temperature_K": 39, "model_keeps_the_order": true, "magnon_bandwidth_meV": 126, "fastest_magnon_speed_km_per_s": 25, "mean_spins_with_what_they_induce_μB": {"Ti1": 2.76}, "chief_couplings": [{"pair": "Ti1–Ti1", "distance_Å": 3.16, "neighbours": 4, "spins": "opposed", "J_meV": -23.0}, {"pair": "Ti1–Ti1", "distance_Å": 4.46, "neighbours": 4, "spins": "parallel", "J_meV": 5.1}, {"pair": "Ti1–Ti1", "distance_Å": 6.31, "neighbours": 4, "spins": "parallel", "J_meV": 9.9}, {"pair": "Ti1–Ti1", "distance_Å": 6.74, "neighbours": 1, "spins": "opposed", "J_meV": -6.9}, {"pair": "Ti1–Ti1", "distance_Å": 7.05, "neighbours": 8, "spins": "opposed", "J_meV": 4.1}, {"pair": "Ti1–Ti1", "distance_Å": 7.32, "neighbours": 8, "spins": "parallel", "J_meV": 1.0}]}, "ground_state": {"method": "r²SCAN", "program": "dft", "energy_above_hull_meV_per_atom": 56, "magnetic_order": "antiferromagnetic"}, "notes_on_the_results": {"notes": ["In this calculation it is a metal.", "All of one atom's couplings add up to: Ti1 +136 meV. In such a sum each counts as positive where it favours this order. The model fades them out between 12 and 24 Å, and each sum is of the faded ones, though the chief couplings are given whole. In the model, parallel spins lie 63 meV per spin above this order, with the structure held.", "In the model this order is stable against every small turn, so no spiral, canting or other order lies lower.", "The magnons are from linear spin-wave theory without anisotropy. The higher magnons would be broadened by the electrons' spin flips.", "The response is on a k-mesh of 864 points, with a smearing of 0.1 eV.", "A metal's distant couplings converge slowly. In our test on 142 metals of up to 16 atoms, by the force theorem, a k-mesh 1.5 times as fine, with the couplings faded out by 36 Å, changed the mean-field temperature by a median 1%. It changed those stiffnesses and magnon speeds that we would give as values by a median 3%, and one in ten by over 14%, and it reversed the order's stability against small turns in 9 of the metals."]}, "run_times": {"this_property": ["r²SCAN single point (8 atoms, 147 k-points, spin-polarised, light settings): 16 s on 4 vCPUs (AMD EPYC).", "r²SCAN single point with exchange couplings (8 atoms, 864 k-points, spin-polarised): 33 min on 8 vCPUs (Intel Xeon).", "UppASD, classical Heisenberg Monte Carlo temperature scan with the model's ground state and spin waves (2 spins and 906 couplings per cell, supercells of some thousands of spins): 7.4 min on 2 vCPUs (AMD EPYC).", "Together these used 4.7 vCPU-hours."]}}